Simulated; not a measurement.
{"formula": "Cu2ZnGeS4", "space_group": "I-4", "property": "an insulator's quasiparticle gap, with spin–orbit coupling", "method": {"name": "G₀W₀ with spin–orbit coupling, starting from the crystal as relaxed in r²SCAN", "program": "dft", "run_in": "G₀W₀ with spin–orbit coupling", "as_run": ["G₀W₀ from r²SCAN, by the DFT code, on the structure that r²SCAN relaxed in the DFT code, with the screening's full dependence on frequency and without phonons. Each band edge is then moved as spin–orbit coupling moves it in r²SCAN."], "by_quantity": ["band gap, least direct gap: G₀W₀ from r²SCAN, plus r²SCAN's shift by spin–orbit coupling"], "in_general": "One step of many-body perturbation theory corrects the band edges, usually r²SCAN's. With elements beyond Ni, each then moves as spin–orbit coupling moves it in r²SCAN. Excitons and phonons are left out. On 23 heavy-atom crystals it missed measured gaps by 0.2 eV on average and 0.9 at worst, mostly too wide. Beyond those, CsF's was 0.8 too narrow. Those tests extrapolated the basis, where this calculation takes the DFT code's correction for it, and their errors needn't hold where compact d or f levels form a band edge. The DFT code calculates the quasiparticle levels, and r²SCAN's with and without the coupling. Our own scripts extrapolate the first in k-points, apply the DFT code's correction for the incomplete basis, interpolate them onto the crystal's denser bands, and add the coupling's effect.", "caveats": ["No parameter was fitted to measurement, but r²SCAN is G₀W₀'s usual start here because it came nearest to measured gaps in tests, which may have included this crystal."]}, "notes": ["G₀W₀ from r²SCAN, by the DFT code, on the structure that r²SCAN relaxed in the DFT code, with the screening's full dependence on frequency and without phonons. Each band edge is then moved as spin–orbit coupling moves it in r²SCAN."], "caution": "Some of these results are doubtful; see the notes after them.", "structure": {"cell": {"a": 5.308, "c": 10.526}, "sites": [["Cu", "2a", 0, 0, 0], ["Cu", "2c", 0, 0.5, 0.25], ["Zn", "2b", 0, 0, 0.5], ["Ge", "2d", 0, 0.5, 0.75], ["S", "8g", 0.2423, 0.2501, 0.8729]], "relaxed_in": "r²SCAN", "starting_structure": "a calculated one from the Materials Cloud three-dimensional crystals database, as copied in the data set Massive Atomic Diversity"}, "values": {"band_gap_by_G₀W₀_plus_r²SCAN's_shift_by_spin–orbit_coupling_in_eV": 1.85, "least_direct_gap_by_G₀W₀_plus_r²SCAN's_shift_by_spin–orbit_coupling_in_eV": 1.85, "excess_of_the_least_direct_gap_over_the_band_gap_by_G₀W₀_plus_r²SCAN's_shift_by_spin–orbit_coupling_in_eV": 0}, "notes_on_the_results": {"notes": ["Band gap in G₀W₀, with spin–orbit coupling: 1.85 eV, direct, at Γ. Without the coupling the band gap is 1.86 eV. The steps and the error that follow are of that gap.", "In r²SCAN, G₀W₀'s two edge states lie 1.02 eV apart. With bare exact exchange in place of r²SCAN's exchange and correlation they would lie 9.9 eV apart, so screening takes back 8.1 eV. The quasiparticles' weights Z are 0.71 at the top and 0.77 at the bottom.", "Convergence: 75 k-points, with the screening and the empty bands cut off at 100 eV, give an unconverged 1.48 eV between the final edge states. Extrapolating the mesh, from 32 and 75 points, changes that by +0.03 eV. The DFT code's own correction for the incomplete basis, taken from two further runs on that finer mesh, one without it and one with it and with the program's own choice of bands and screening cutoff, changes those states' separation by +0.34 eV. The numerical error is about ±0.25 eV, mostly from the basis. That error's share from the basis isn't measured for this crystal, but is taken as 40% of the correction, and at least 0.25 eV.", "The compact d levels of Cu and Zn converge very slowly with the basis in GW, so where they form a band edge, the gap rests on the DFT code's correction for that basis, and may be off by a few tenths of an eV. But its accuracy isn't established for Zn, where the error may be larger."], "on_the_method": {"caveats": ["The compact d levels of Cu and Zn converge very slowly with the basis in GW, so where they form a band edge, the gap rests on the DFT code's correction for that basis, and may be off by a few tenths of an eV. But its accuracy isn't established for Zn, where the error may be larger.", "The numerical error is about ±0.25 eV, mostly from the basis. That error's share from the basis isn't measured for this crystal, but is taken as 40% of the correction, and at least 0.25 eV."], "uncertainty_of_the_calculation": {"band gap": "0.25 eV"}}}, "run_times": {"this_calculation": ["G₀W₀@r²SCAN quasiparticle energies with their ground state (8 atoms, 32 k-points, 381 bands, 100 eV screening cutoff): 27 s on 4 vCPUs (AMD EPYC).", "G₀W₀@r²SCAN quasiparticle energies with their ground state (8 atoms, 75 k-points, 381 bands, 100 eV screening cutoff): 22 s on 16 vCPUs (AMD EPYC).", "G₀W₀@r²SCAN quasiparticle energies without the basis correction, with their ground state (8 atoms, 75 k-points, 381 bands, 100 eV screening cutoff): 51 s on 4 vCPUs (AMD EPYC).", "G₀W₀@r²SCAN quasiparticle energies with the basis correction, with their ground state (8 atoms, 75 k-points, 245 bands, 100 eV screening cutoff): 49 s on 4 vCPUs (AMD EPYC).", "r²SCAN single point with band energies (8 atoms, 75 k-points, bands at 17 k-points): 11 s on 4 vCPUs (AMD EPYC).", "r²SCAN+SOC single point with band energies (8 atoms, 75 k-points, with a search for the band edges over many further k-points): 15 s on 16 vCPUs (AMD EPYC).", "Together these used 19 vCPU-minutes."]}}